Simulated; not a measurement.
{"formula": "Bi2O2Se", "space_group": "I4/mmm", "property": "the band gap in LAK, TASK, mTASK or HLE17, semilocal stand-ins for a hybrid", "method": {"name": "a meta-GGA made for gaps, starting from the crystal as relaxed in r²SCAN", "program": "VASP 6.6.1", "settings": {"functional": "LAK"}, "run_in": "LAK", "in_general": "Each meta-GGA is self-consistent on the ground state's structure and magnetic order, without spin–orbit coupling. In our tests against measured gaps, mean errors for s–p semiconductors and wide-gap insulators were: TASK +0.1 and −0.5 eV, mTASK +0.4 and +0.5, LAK −0.2 and −2.4, HLE17 −0.3 and −1.7, and r²SCAN −0.6 and −2.5. All were low for oxides with empty d shells, and TASK averaged −0.7 in oxides and fluorides. VASP gives the levels, and our own scripts find the band edges. Any check in GPAW calls Libxc through a wrapper of our own for LAK and HLE17, and makes some of its PAW files afresh."}, "values": {"band_gap_in_LAK_in_eV": 1.1, "excess_of_the_least_direct_gap_over_the_band_gap_in_LAK_in_eV": 0.91}, "structure": {"cell": {"a": 3.893, "c": 12.287}, "sites": [["Bi", "4e", 0, 0, 0.3524], ["O", "4d", 0, 0.5, 0.25], ["Se", "2a", 0, 0, 0]], "relaxed_in": "r²SCAN", "starting_structure": "a calculated one from the Materials Project"}, "notes_on_the_results": {"notes": ["Band gap in LAK, by VASP, on the structure that r²SCAN gave: 1.10 eV, indirect, from the zone-boundary point k = (0.5, 0, 0.5) to Γ. The least direct gap is 2.01 eV, at Γ. Here k is in the reciprocal axes of the conventional cell.", "Band gap in r²SCAN itself, by our DFT code in the ground state: 0.84 eV, indirect, from the zone-boundary point k = (0.5, 0, 0.5) to Γ."]}, "run_times": {"this_calculation": ["VASP, LAK ground state and band-edge search (5 atoms, 243 k-points): 55 s on 16 vCPUs (Intel Xeon)."]}}